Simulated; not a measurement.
{"formula": "CuAlSnS4", "space_group": "Imma", "property": "infrared spectrum", "method": {"name": "r²SCAN, from the harmonic vibrations at Γ and the Born charges", "program": "dft", "known_error": "In our tests of r²SCAN on 200 measured infrared and Raman lines of 41 crystals, half of the frequencies were within 1.6% and nine in ten within 7%, soft ones worst, but no intensity was compared with a measurement."}, "notes": ["By symmetry, the optical modes are 5Ag + 2B1g + 4B2g + 4B3g, seen in Raman spectra alone; 8B1u + 6B2u + 6B3u, seen in infrared spectra alone; and 4Au, seen in neither.", "Only a few kinds of bond are examined in naming a mode's motion, so it may also stretch others.", "The lines are at their harmonic, transverse frequencies. Stability away from Γ wasn't calculated. Intensities are areas, averaged over directions and for a mole of the formula as it's written. A relative one has the largest as 100, and is null where symmetry forbids the line. Brackets give the direction of the field that is absorbed. Only the main shares of the kinetic energy are given.", "The values leave out spin–orbit coupling.", "The remaining notes are on the crystal's structure and ground state.", "r²SCAN puts Cu's and Ag's filled d levels too high, so such a compound's gap is typically 0.6 to 1.1 eV too narrow, and can close."], "structure": {"cell": {"a": 7.151, "b": 7.288, "c": 10.189}, "sites": [["Cu", "4e", 0, 0.25, 0.6333], ["Al", "4c", 0.25, 0.25, 0.25], ["Sn", "4a", 0, 0, 0], ["S", "8h", 0, 0.0212, 0.2492], ["S", "8i", 0.2493, 0.25, 0.4903]], "relaxed_in": "r²SCAN", "starting_structure": "a calculated one from the Materials Project"}, "values": {"infrared_active_lines": 20, "strongest_line_cm-1": 304, "its_intensity_km_per_mol": 675, "total_intensity_km_per_mol": 2785, "highest_polar_longitudinal_frequency_cm-1": 419, "lines": [{"frequency_cm-1": 78, "symmetry": "Au", "relative_intensity": null, "raman_active": false, "kinetic_energy": "Sn 82%, S 15%"}, {"frequency_cm-1": 81, "symmetry": "B2u (∥ b)", "relative_intensity": 0, "raman_active": false, "kinetic_energy": "Sn 71%, S 18%"}, {"frequency_cm-1": 95, "symmetry": "B2u (∥ b)", "relative_intensity": 2, "raman_active": false, "kinetic_energy": "Cu 52%, Sn 38%"}, {"frequency_cm-1": 103, "symmetry": "B1u (∥ c)", "relative_intensity": 1, "raman_active": false, "kinetic_energy": "Cu 60%, Sn 25%"}, {"frequency_cm-1": 106, "symmetry": "B3u (∥ a)", "relative_intensity": 0, "raman_active": false, "kinetic_energy": "Cu 39%, Sn 24%, S 20%"}, {"frequency_cm-1": 107, "symmetry": "B2g", "relative_intensity": null, "raman_active": true, "kinetic_energy": "Cu 95%"}, {"frequency_cm-1": 108, "symmetry": "B3g", "relative_intensity": null, "raman_active": true, "kinetic_energy": "Cu 91%"}, {"frequency_cm-1": 108, "symmetry": "Ag", "relative_intensity": null, "raman_active": true, "kinetic_energy": "Cu 93%"}, {"frequency_cm-1": 118, "symmetry": "B3u (∥ a)", "relative_intensity": 0, "raman_active": false, "kinetic_energy": "S 34%, Cu 32%, Al 29%"}, {"frequency_cm-1": 138, "symmetry": "B1u (∥ c)", "relative_intensity": 0, "raman_active": false, "kinetic_energy": "Sn 66%, Al 19%"}, {"frequency_cm-1": 177, "symmetry": "Au", "relative_intensity": null, "raman_active": false, "kinetic_energy": "Al 62%, S 29%"}, {"frequency_cm-1": 199, "symmetry": "B2g", "relative_intensity": null, "raman_active": true, "kinetic_energy": "S 98%"}, {"frequency_cm-1": 199, "symmetry": "B1g", "relative_intensity": null, "raman_active": true, "kinetic_energy": "S 100%"}, {"frequency_cm-1": 202, "symmetry": "B2u (∥ b)", "relative_intensity": 31, "raman_active": false, "kinetic_energy": "S 39%, Sn 27%, Cu 26%", "motion": "stretches Cu–S"}, {"frequency_cm-1": 207, "symmetry": "B1u (∥ c)", "relative_intensity": 17, "raman_active": false, "kinetic_energy": "Sn 34%, S 32%, Cu 18%"}, {"frequency_cm-1": 211, "symmetry": "B3g", "relative_intensity": null, "raman_active": true, "kinetic_energy": "S 97%"}, {"frequency_cm-1": 220, "symmetry": "Ag", "relative_intensity": null, "raman_active": true, "kinetic_energy": "S 97%"}, {"frequency_cm-1": 228, "symmetry": "B3u (∥ a)", "relative_intensity": 0, "raman_active": false, "kinetic_energy": "S 60%, Al 16%, Sn 16%"}, {"frequency_cm-1": 232, "symmetry": "B1g", "relative_intensity": null, "raman_active": true, "kinetic_energy": "S 100%"}, {"frequency_cm-1": 264, "symmetry": "B2u (∥ b)", "relative_intensity": 30, "raman_active": false, "kinetic_energy": "S 84%"}, {"frequency_cm-1": 264, "symmetry": "B3g", "relative_intensity": null, "raman_active": true, "kinetic_energy": "S 94%", "motion": "stretches Cu–S"}, {"frequency_cm-1": 275, "symmetry": "Au", "relative_intensity": null, "raman_active": false, "kinetic_energy": "S 68%, Al 26%", "motion": "stretches Al–S"}, {"frequency_cm-1": 275, "symmetry": "B1u (∥ c)", "relative_intensity": 39, "raman_active": false, "kinetic_energy": "S 70%, Sn 16%"}, {"frequency_cm-1": 278, "symmetry": "Ag", "relative_intensity": null, "raman_active": true, "kinetic_energy": "S 97%"}, {"frequency_cm-1": 279, "symmetry": "B2g", "relative_intensity": null, "raman_active": true, "kinetic_energy": "S 97%"}, {"frequency_cm-1": 280, "symmetry": "B3u (∥ a)", "relative_intensity": 26, "raman_active": false, "kinetic_energy": "S 60%, Al 33%", "motion": "stretches Al–S"}, {"frequency_cm-1": 290, "symmetry": "B2u (∥ b)", "relative_intensity": 30, "raman_active": false, "kinetic_energy": "S 74%, Al 18%"}, {"frequency_cm-1": 304, "symmetry": "B3u (∥ a)", "relative_intensity": 100, "raman_active": false, "kinetic_energy": "Al 61%, S 38%", "motion": "stretches Al–S"}, {"frequency_cm-1": 316, "symmetry": "Au", "relative_intensity": null, "raman_active": false, "kinetic_energy": "S 88%", "motion": "stretches Al–S"}, {"frequency_cm-1": 319, "symmetry": "B1u (∥ c)", "relative_intensity": 0, "raman_active": false, "kinetic_energy": "S 90%"}, {"frequency_cm-1": 326, "symmetry": "B2g", "relative_intensity": null, "raman_active": true, "kinetic_energy": "S 99%"}, {"frequency_cm-1": 328, "symmetry": "Ag", "relative_intensity": null, "raman_active": true, "kinetic_energy": "S 99%"}, {"frequency_cm-1": 332, "symmetry": "B1u (∥ c)", "relative_intensity": 63, "raman_active": false, "kinetic_energy": "Al 73%, S 21%", "motion": "stretches Al–S"}, {"frequency_cm-1": 332, "symmetry": "B3g", "relative_intensity": null, "raman_active": true, "kinetic_energy": "S 99%"}, {"frequency_cm-1": 368, "symmetry": "B3u (∥ a)", "relative_intensity": 6, "raman_active": false, "kinetic_energy": "S 50%, Al 36%", "motion": "stretches Al–S"}, {"frequency_cm-1": 377, "symmetry": "B1u (∥ c)", "relative_intensity": 11, "raman_active": false, "kinetic_energy": "S 75%, Al 17%", "motion": "stretches Cu–S and Al–S"}, {"frequency_cm-1": 381, "symmetry": "Ag", "relative_intensity": null, "raman_active": true, "kinetic_energy": "S 100%", "motion": "stretches Cu–S"}, {"frequency_cm-1": 389, "symmetry": "B1u (∥ c)", "relative_intensity": 4, "raman_active": false, "kinetic_energy": "S 49%, Al 45%", "motion": "stretches Al–S"}, {"frequency_cm-1": 391, "symmetry": "B2u (∥ b)", "relative_intensity": 50, "raman_active": false, "kinetic_energy": "Al 55%, S 37%", "motion": "stretches Al–S"}]}, "ground_state": {"method": "r²SCAN", "program": "dft", "energy_above_hull_meV_per_atom": 0, "magnetic_order": "none"}, "notes_on_the_results": {"notes": ["The Born charges, as means over directions and each element's atoms, are 0.51 for Cu, 3.04 for Al, 3.98 for Sn and −1.88 for S. A line's dipole needn't follow from the mean Born charges, since their principal values run from 2.40 to 4.00 for Al, from 3.31 to 5.10 for Sn and from −2.21 to −1.52 for S."]}, "run_times": {"this_property": ["r²SCAN DFPT Γ-point phonons, permittivity and Born charges with their ground state (14 atoms, 108 k-points, 432-point k-mesh for the density and further k-points of its own for the field's response): 7.5 min on 4 vCPUs (Intel Xeon 6975P-C)."]}}